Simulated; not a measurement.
{"formula": "Ga3Al8", "space_group": "C2/m", "property": "plasma frequency and Fermi velocity", "method": {"name": "r²SCAN", "program": "The DFT code and BoltzTraP2 26.3.1", "known_error": "In our tests on 28 metals, its plasma frequencies missed the measured ones by 13% in the median and were mostly too high, most of all in the magnets Fe and FeSn, at 1.7 and 2.6 times the measured."}, "notes": ["BoltzTraP2 interpolated the bands from 15494 irreducible k-points. The sums over the Fermi surface are at 300 K, without spin–orbit coupling. The plasma frequency is Drude's, unscreened. All electrons are taken to have one mean free path λ, which isn't calculated. Correlations that make electrons heavier are left out."], "caution": "The crystal's structure or ground state is in some doubt; see the notes after the results.", "structure": {"cell": {"a": 9.078, "b": 3.958, "c": 11.641, "beta": 121.57}, "sites": [["Ga", "2a", 0, 0, 0], ["Ga", "4i", 0.2613, 0, 0.8141], ["Al", "4i", 0.099, 0, 0.2746], ["Al", "4i", 0.1794, 0, 0.5435], ["Al", "4i", 0.3682, 0, 0.0916], ["Al", "4i", 0.4611, 0, 0.3654]], "relaxed_in": "r²SCAN", "starting_structure": "a calculated one from the Alexandria database"}, "values": {"plasma_frequency_eV": 10.8, "rms_fermi_velocity_1e5_m_per_s": 14.1, "resistivity_times_mean_free_path_1e-16_ohm_m2": 6.25, "lowest_plasma_frequency_eV": 10.5, "highest_plasma_frequency_eV": 11.06, "resistivity_times_mean_free_path_along_best_axis_1e-16_ohm_m2": 6.01, "resistivity_times_mean_free_path_along_worst_axis_1e-16_ohm_m2": 6.55}, "ground_state": {"method": "r²SCAN", "program": "dft", "energy_above_hull_meV_per_atom": 54, "magnetic_order": "none"}, "notes_on_the_results": {"notes": ["The plasma frequency is 11.06 eV at 4° from a, 10.84 along b and 10.50 at 4° from the normal to the ab plane, with a root mean square of 10.80. On their own k-mesh, these sums have 0.36 states per eV and atom at the Fermi level.", "The resistivity times λ is 6.01 × 10⁻¹⁶ Ω m² at 2° from a, 6.21 along b and 6.55 at 2° from the normal to the ab plane, with a harmonic mean of 6.25.", "The remaining notes are on the crystal's structure and ground state.", "The crystal's relaxation moved far from the starting structure."]}, "run_times": {"this_property": ["r²SCAN single point with band energies, 22 runs (11 atoms, 288 k-points): from 6 s (bands at 320 k-points) to 55 s (bands at 1,937 k-points) on 16 vCPUs, summing to 8.3 min.", "BoltzTraP2, band interpolation and Boltzmann transport, 4 runs (11 atoms): from 16 s (9 bands, 124 irreducible k-points) to 39 s (10 bands, 2,452 irreducible k-points) on 4 vCPUs (AMD EPYC), summing to 91 s.", "BoltzTraP2, band interpolation and Boltzmann transport, 2 runs (11 atoms, 10 bands): 2.9 min (7,046 irreducible k-points) and 13 min (15,494 irreducible k-points) on 32 vCPUs.", "Together these used 11 vCPU-hours."]}}